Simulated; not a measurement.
{"formula": "La2MgPd2", "space_group": "P4/mbm", "property": "surface energy and work function", "of": {"face": "(1 0 0)", "termination": "half a plane of Mg, with Pd at 1.03 Å beneath it as cut"}, "method": {"name": "r²SCAN on a slab", "program": "dft", "known_error": "In our r²SCAN tests, work functions were 0.2 eV too low on average and up to 0.7 (37 faces of 16 crystals), and five elements' mean surface energies within 21% of measurement; compounds' are untested."}, "notes": ["The surface stress is rough: in our test on one face of a metal, it went from 0.8 to 1.9 N/m with the mesh and the thickness.", "The cut leaves half of one plane on each side, and a face that ends in a whole plane can have very different values.", "The slab is bare and stoichiometric. A learned potential (PET-OMat) chose its cut and starting positions, from which r²SCAN relaxed it. A reconstruction may have been missed, and no other thickness was tried."], "values": {"surface_energy_J_per_m2": 0.96, "work_function_eV": 3.22, "tensile_surface_stress_averaged_over_directions_N_per_m": 0.5, "outer_atoms_move_out_from_slab_middle_A": {"Mg": -0.24}}, "structure": {"cell": {"a": 7.88, "c": 4.035}, "sites": [["La", "4g", 0.172, 0.672, 0], ["Mg", "2b", 0, 0, 0.5], ["Pd", "4h", 0.3692, 0.8692, 0.5]], "relaxed_in": "r²SCAN", "starting_structure": "a calculated one from the Open Quantum Materials Database", "slab": {"atoms": 40, "thickness_A": 15.8, "surface_cell": {"a": 4.03, "b": 15.76, "gamma": 90.0}}}, "ground_state": {"method": "r²SCAN", "program": "dft", "energy_above_hull_meV_per_atom": 0, "magnetic_order": "none"}, "notes_on_the_results": {"notes": ["The cut breaks 12.6 La–Mg (3.55 Å), 12.6 La–Pd (3.14 Å), 6.3 Mg–Pd (3.09 Å), 3.1 La–La (3.83 Å) and 3.1 Pd–Pd (2.92 Å) bonds per nm², for the two new faces together.", "Another cut of this face gives 0.97 J/m², as the mean of its two sides."]}, "run_times": {"this_property": ["The learned potential PET-OMat, first guess at the structure, which DFT may not use (10 atoms): 7 s on 4 vCPUs (Intel Xeon).", "The learned potential PET-OMat, screening and relaxations of candidate slabs, 3 runs (at most 112 atoms): from 40 s (1 face) to 3.1 min (11 faces) on 16 vCPUs (AMD EPYC), summing to 4.6 min.", "r²SCAN relaxation in a fixed cell, 5 runs (cell with vacuum): from 28 s (20 atoms, 45 k-points, 5 steps) to 89 s (40 atoms, 27 k-points, 5 steps) on 16 vCPUs, summing to 5.2 min.", "r²SCAN single point, 9 runs: from 30 s (10 atoms, 840 k-points) to 72 s (40 atoms, 35 k-points, cell with vacuum) on 16 vCPUs, summing to 7.3 min.", "Together these used 4.6 vCPU-hours.", "These runs were for 5 cuts of its faces together."]}}